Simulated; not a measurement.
{"material": "amorphous SiO₂/largely crystalline HfO₂ with an oxide layer of 75% Tb and 25% P", "family": "dipole layers between amorphous silica and largely crystalline hafnia", "design": {"dopant": "Tb", "codopant": "P", "share": 25}, "added_cations_1e14_per_cm2": {"P": 1.81, "Tb": 5.44}, "method": "Learned potentials made this structure. NEP89 quenched the two films, and PET-MAD relaxed them, and then, with every mass set to 25 u, melted the middle of the stack at 5000 K, held it at 3200 K for 4.5 ps, cooled it to 1400 K in 9 ps and then to 100 K, and relaxed it. r²SCAN in our DFT code at 500 eV (PAW, Γ point, dipole correction) then relaxed it for up to 12 steps, towards 0.12 eV/Å. Atoms tagged 0 stayed where the potentials put them, and those tagged 2 moved as one body. The undoped stacks' and crystalline oxides' values were calculated beforehand in our DFT code, with the same PAW files. A threshold shift is the vacuum step of a blank, which is the same stack with a layer of HfO₂, less this stack's. The learned potential is poor for open 4f shells, so it melted Y in place of Tb, and only the DFT relaxation tells the two apart. There Tb is trivalent, with its 4f electrons held in the core, so their levels are left out of the gap. In trials with P alone, no chain of bonds joined the silica to the hafnia in 3 of 16 cells. The shift of such a cell is that of two separate faces with the oxide between them, and not of a bonded gate stack.", "check_against_measurements": "This method missed its check: for six elements, differences between mean shifts were 0.32 V off, where 0.25 was allowed and predicting no change gives 0.44. That supports a large change's direction, and not its size. The other quantities are unchecked. No measured shift was compared for P. No measured shift was compared for Tb.", "limits": "There is no silicon channel, gate metal or fixed charge, and the layer was put at the interface by hand. The potentials have no explicit long-range electrostatics. PET-MAD's energies favour large dipoles more than r²SCAN's do, so it probably exaggerates differences between layers. The slab's free faces can set its gap. The melt's height is fixed by an assumed volume for each oxide, which the added thickness mostly repeats.", "note": "This is one small glass. Its step scatters from glass to glass by 0.6 to 1.2 V, depending on the layer, so only the mean of many is a prediction. A state's shares are as our DFT code divides it among the atoms, and another division would give other shares.", "caution": "Some of these results are doubtful; see the notes after them.", "zero_of_the_shifts": "The blank only adds HfO₂ to HfO₂, which should shift nothing, yet its vacuum step lies 0.26 ± 0.05 V from that of the stack with no layer, for an unknown cause. So the zero of these shifts is unsure by about that much, and those from the blank were mostly more negative than the measured ones.", "threshold_shift_of_all_cells_V": {"mean": -0.314, "standard_error": 0.079, "cells": 126, "mean_from_the_stack_with_no_layer": -0.048}, "r2SCAN": {"vacuum_step_hafnia_less_silica_eV": -0.286, "slab_gap_eV": 3.969, "highest_filled_state_shares": {"Si": 0.0, "O": 0.93, "Hf": 0.05, "Tb": 0.01, "P": 0.0}, "lowest_empty_state_shares": {"Si": 0.16, "O": 0.67, "Hf": 0.03, "Tb": 0.14, "P": 0.0}, "threshold_shift_V": -2.116, "largest_force_left_eV_per_angstrom": 0.116, "dopants": {"P": {"effective_coordination_number": 3.92, "oxygen_bond_angstrom": 1.536, "share_of_its_oxygens_on_Si": 0.38, "share_of_its_oxygens_on_Hf": 0.25}, "Tb": {"effective_coordination_number": 4.96, "oxygen_bond_angstrom": 2.253, "share_of_its_oxygens_on_Si": 0.41, "share_of_its_oxygens_on_Hf": 0.62}}, "Si_O_Si_bridges": 40, "oxygens_on_one_Si": 16, "O_O_bonds": 0}, "structure_from_the_learned_potentials": {"cell_angstrom": [10.5, 10.5, 29.0], "elements": "Si O O O O O Si Si Si O O Si O O O O Si O Si O O Si Si O O O Si O O Si O O Si Si O Si O Si O O Si Si Si O O O O O Si O O O O O O O O O Si O O O Si O Si O Si O O O Si O Hf Hf Hf O O O O O O O O O O O O Hf Hf Hf O O Hf Hf Hf O Hf Hf O Hf Hf O O O O O Hf O O O Hf Hf O Hf O O O Hf O Hf O O O O O O O O Hf O O O O O O Hf Hf Hf O Hf O O O O O O Tb O O O O P O Tb O O Tb O Tb O O P O O Tb Tb", "tags": "1110001011101001010110000001010001111000110010010101001010110110100101012222112221122111111211222121212111221111211122122111122222122121222111221111111111111111111111", "positions_angstrom": [[9.76, 5.121, 13.123], [9.014, 5.418, 9.681], [4.73, 10.27, 9.76], [1.648, 9.165, 5.425], [3.771, 7.743, 5.047], [7.476, 1.032, 5.688], [3.889, 3.351, 12.309], [8.667, 5.42, 8.102], [1.29, 9.246, 16.48], [3.34, 9.082, 14.173], [6.819, 4.114, 10.213], [5.131, 8.196, 5.834], [9.669, 6.758, 13.548], [7.151, 5.95, 7.982], [3.136, 3.356, 6.991], [6.726, 9.379, 14.231], [9.757, 3.975, 6.079], [0.796, 8.046, 15.493], [4.71, 3.02, 6.963], [4.818, 2.696, 11.135], [1.574, 4.13, 9.362], [0.182, 9.459, 6.041], [2.316, 7.725, 5.744], [6.136, 0.165, 7.711], [9.752, 8.157, 5.704], [8.655, 4.036, 7.268], [6.038, 0.501, 6.151], [2.848, 9.33, 11.518], [9.465, 2.635, 5.274], [1.034, 3.745, 10.965], [4.958, 1.707, 6.025], [1.26, 6.576, 5.324], [10.224, 6.617, 5.889], [4.147, 9.031, 10.621], [3.792, 5.494, 14.733], [5.866, 2.81, 9.952], [2.834, 9.134, 16.952], [5.891, 5.716, 6.993], [1.317, 1.88, 8.292], [0.708, 3.971, 6.796], [6.272, 10.486, 9.266], [7.838, 5.237, 10.844], [0.189, 0.71, 8.451], [9.818, 6.382, 7.461], [0.907, 8.59, 12.962], [0.458, 9.828, 7.617], [9.933, 0.17, 5.326], [6.826, 1.421, 10.013], [9.016, 1.282, 6.042], [2.379, 3.26, 11.735], [6.062, 6.858, 5.819], [10.164, 0.075, 9.871], [9.345, 1.273, 7.662], [4.539, 5.926, 7.884], [3.721, 7.746, 9.699], [2.402, 7.455, 7.354], [8.431, 9.29, 11.865], [9.585, 5.311, 5.151], [2.544, 8.555, 12.929], [0.459, 4.97, 11.973], [4.741, 8.423, 7.405], [7.366, 9.345, 9.431], [10.37, 8.128, 14.14], [5.104, 2.772, 8.507], [8.05, 10.339, 14.61], [5.697, 9.625, 5.328], [1.774, 3.389, 7.861], [10.361, 2.641, 10.946], [5.662, 4.224, 6.393], [9.252, 9.207, 14.539], [3.788, 7.325, 8.161], [8.37, 1.03, 13.559], [4.475, 4.499, 23.513], [7.975, 9.752, 23.531], [6.225, 1.835, 22.416], [7.975, 0.72, 22.138], [2.619, 9.707, 19.635], [8.201, 7.345, 18.356], [6.227, 8.457, 23.9], [4.476, 3.246, 21.928], [7.979, 8.501, 21.945], [9.768, 7.249, 20.302], [4.39, 7.03, 18.477], [6.223, 5.647, 23.945], [6.222, 0.401, 23.952], [1.196, 0.27, 15.746], [6.214, 2.218, 20.304], [2.666, 5.821, 18.691], [4.351, 8.444, 19.883], [6.44, 6.336, 18.167], [6.282, 7.592, 20.185], [4.475, 0.719, 22.131], [9.785, 5.892, 18.666], [1.072, 3.222, 19.853], [4.474, 9.754, 23.528], [0.975, 0.72, 22.131], [0.975, 4.501, 23.518], [7.815, 3.485, 19.761], [4.477, 8.499, 21.944], [6.875, 8.155, 12.586], [7.974, 4.499, 23.516], [2.175, 2.597, 15.799], [2.725, 0.403, 23.949], [7.614, 10.2, 18.671], [5.07, 10.056, 19.015], [2.764, 4.567, 20.202], [2.727, 7.089, 22.425], [9.722, 3.207, 23.891], [9.896, 2.049, 20.174], [1.533, 1.472, 17.954], [4.468, 3.353, 19.688], [0.925, 8.579, 19.734], [9.728, 8.46, 23.901], [8.118, 8.686, 19.847], [6.166, 4.664, 19.481], [4.183, 2.801, 13.742], [7.976, 5.975, 22.133], [9.724, 1.838, 22.42], [4.57, 2.032, 18.124], [9.726, 7.09, 22.426], [2.727, 5.648, 23.946], [10.21, 2.126, 16.498], [9.826, 9.775, 20.089], [2.633, 7.264, 20.335], [2.757, 2.055, 20.213], [2.726, 3.208, 23.883], [0.97, 3.247, 21.934], [9.726, 0.403, 23.953], [2.725, 1.836, 22.414], [7.974, 3.248, 21.931], [3.924, 4.486, 17.864], [9.725, 5.648, 23.946], [0.977, 5.972, 22.132], [4.908, 0.1, 16.52], [0.975, 8.498, 21.944], [6.4, 1.028, 17.507], [0.975, 9.754, 23.527], [6.226, 7.09, 22.424], [6.224, 3.205, 23.885], [3.455, 0.324, 18.134], [0.927, 4.529, 18.307], [9.546, 4.574, 20.09], [4.476, 5.972, 22.127], [2.725, 8.46, 23.898], [7.865, 0.434, 16.108], [8.201, 4.91, 17.714], [4.262, 3.449, 15.821], [8.401, 4.702, 12.246], [6.049, 6.976, 16.425], [0.358, 9.442, 17.788], [3.024, 6.95, 12.768], [4.161, 6.063, 13.388], [8.008, 2.3, 18.168], [8.387, 3.343, 16.054], [6.305, 2.738, 16.186], [7.462, 6.798, 11.094], [9.561, 0.698, 18.418], [5.465, 6.884, 13.525], [8.927, 1.142, 11.491], [1.002, 7.037, 18.345], [5.384, 8.727, 11.593], [1.17, 1.699, 16.426], [4.374, 4.978, 12.292], [9.628, 4.288, 14.465], [4.857, 8.631, 15.618], [9.094, 8.482, 10.094]]}, "structure_after_r2SCAN": {"cell_angstrom": [10.5, 10.5, 29.0], "elements": "Si O O O O O Si Si Si O O Si O O O O Si O Si O O Si Si O O O Si O O Si O O Si Si O Si O Si O O Si Si Si O O O O O Si O O O O O O O O O Si O O O Si O Si O Si O O O Si O Hf Hf Hf O O O O O O O O O O O O Hf Hf Hf O O Hf Hf Hf O Hf Hf O Hf Hf O O O O O Hf O O O Hf Hf O Hf O O O Hf O Hf O O O O O O O O Hf O O O O O O Hf Hf Hf O Hf O O O O O O Tb O O O O P O Tb O O Tb O Tb O O P O O Tb Tb", "tags": "1110001011101001010110000001010001111000110010010101001010110110100101012222112221122111111211222121212111221111211122122111122222122121222111221111111111111111111111", "positions_angstrom": [[9.887, 4.972, 13.026], [9.081, 5.333, 9.646], [4.844, 10.225, 9.786], [1.648, 9.165, 5.425], [3.771, 7.743, 5.047], [7.476, 1.032, 5.688], [4.005, 3.217, 12.228], [8.667, 5.42, 8.102], [1.593, 8.945, 16.225], [3.474, 8.75, 14.198], [6.875, 4.063, 10.167], [5.131, 8.196, 5.834], [9.739, 6.595, 13.436], [7.151, 5.95, 7.982], [3.136, 3.356, 6.991], [6.93, 9.203, 14.213], [9.757, 3.975, 6.079], [1.017, 7.747, 15.278], [4.71, 3.02, 6.963], [4.9, 2.546, 11.054], [1.645, 4.127, 9.343], [0.182, 9.459, 6.041], [2.316, 7.725, 5.744], [6.136, 0.165, 7.711], [9.752, 8.157, 5.704], [8.655, 4.036, 7.268], [6.038, 0.501, 6.151], [3.038, 9.305, 11.595], [9.465, 2.635, 5.274], [1.145, 3.677, 10.923], [4.958, 1.707, 6.025], [1.26, 6.576, 5.324], [10.224, 6.617, 5.889], [4.274, 8.978, 10.636], [3.913, 5.363, 14.625], [5.946, 2.749, 9.898], [3.082, 8.902, 16.812], [5.891, 5.716, 6.993], [1.317, 1.88, 8.292], [0.708, 3.971, 6.796], [6.366, 10.438, 9.247], [7.928, 5.14, 10.821], [0.189, 0.71, 8.451], [9.818, 6.382, 7.461], [1.055, 8.374, 12.805], [0.458, 9.828, 7.617], [9.933, 0.17, 5.326], [6.934, 1.382, 9.95], [9.016, 1.282, 6.042], [2.482, 3.17, 11.688], [6.062, 6.858, 5.819], [10.202, 0.056, 9.866], [9.345, 1.273, 7.662], [4.539, 5.926, 7.884], [3.732, 7.747, 9.694], [2.402, 7.455, 7.354], [8.509, 9.256, 11.818], [9.585, 5.311, 5.151], [2.698, 8.368, 12.893], [0.571, 4.92, 11.867], [4.741, 8.423, 7.405], [7.465, 9.298, 9.347], [10.533, 7.918, 13.991], [5.104, 2.772, 8.507], [8.255, 10.134, 14.584], [5.697, 9.625, 5.328], [1.774, 3.389, 7.861], [10.469, 2.579, 10.905], [5.662, 4.224, 6.393], [9.479, 9.048, 14.396], [3.788, 7.325, 8.161], [8.536, 0.941, 13.636], [4.885, 4.021, 23.145], [8.385, 9.273, 23.163], [6.635, 1.356, 22.048], [8.385, 0.241, 21.771], [2.94, 9.312, 19.444], [8.574, 6.9, 17.992], [6.636, 7.979, 23.532], [4.886, 2.768, 21.56], [8.389, 8.023, 21.578], [10.176, 6.78, 19.928], [4.725, 6.99, 17.905], [6.633, 5.168, 23.578], [6.632, -0.078, 23.584], [1.476, -0.046, 15.482], [6.607, 1.758, 19.827], [3.075, 5.499, 18.343], [4.74, 8.141, 19.54], [6.751, 5.872, 17.826], [6.617, 7.162, 19.788], [4.885, 0.24, 21.763], [10.189, 5.49, 18.272], [1.454, 2.811, 19.461], [4.884, 9.275, 23.16], [1.384, 0.242, 21.764], [1.385, 4.022, 23.15], [8.272, 3.134, 19.443], [4.887, 8.02, 21.576], [7.003, 8.034, 12.572], [8.383, 4.02, 23.148], [2.495, 2.262, 15.589], [3.135, -0.075, 23.581], [7.873, 9.773, 18.508], [5.34, 9.929, 18.984], [3.158, 4.141, 19.797], [3.136, 6.611, 22.057], [10.131, 2.729, 23.524], [10.272, 1.633, 19.844], [1.766, 1.149, 17.711], [4.921, 3.058, 19.416], [1.27, 8.184, 19.401], [10.138, 7.981, 23.534], [8.485, 8.202, 19.503], [6.614, 4.305, 19.381], [4.39, 2.61, 13.61], [8.386, 5.496, 21.765], [10.134, 1.359, 22.052], [4.757, 1.831, 17.808], [10.136, 6.612, 22.058], [3.137, 5.169, 23.578], [10.515, 1.804, 16.188], [10.16, 9.328, 19.794], [3.102, 6.819, 19.951], [3.155, 1.589, 19.852], [3.136, 2.729, 23.516], [1.38, 2.769, 21.566], [10.136, -0.076, 23.585], [3.135, 1.358, 22.046], [8.384, 2.769, 21.563], [4.666, 4.422, 17.651], [10.135, 5.169, 23.578], [1.386, 5.494, 21.764], [5.253, -0.316, 16.511], [1.385, 8.019, 21.576], [6.641, 0.708, 17.549], [1.385, 9.276, 23.159], [6.636, 6.611, 22.056], [6.634, 2.727, 23.517], [3.695, 0.084, 18.039], [1.423, 4.166, 17.913], [10.079, 4.14, 19.693], [4.886, 5.494, 21.76], [3.135, 7.981, 23.53], [8.198, 0.162, 16.098], [8.522, 4.456, 17.502], [4.576, 3.148, 15.696], [8.515, 4.524, 12.174], [6.507, 6.48, 16.063], [0.634, 9.071, 17.514], [3.183, 6.787, 12.591], [4.294, 5.916, 13.28], [8.361, 1.935, 17.889], [8.605, 2.835, 15.732], [6.54, 2.353, 16.002], [7.607, 6.7, 11.091], [9.828, 0.281, 18.112], [5.593, 6.742, 13.416], [8.996, 1.121, 11.517], [1.399, 6.675, 17.974], [5.553, 8.593, 11.51], [1.459, 1.375, 16.164], [4.529, 4.822, 12.2], [9.862, 4.068, 14.312], [5.042, 8.174, 15.67], [9.211, 8.456, 10.056]]}, "notes_on_the_results": {"known_limit": "Where our DFT code holds a lanthanide's 4f shell in the core, it uses pslibrary's PAW files with an added f projector. That projector was set by agreement with VASP, so a repeat in VASP isn't wholly independent. "}, "run_times": ["melt and quench of 2 cells with the learned potential PET-MAD, 64 runs (166 atoms): 2,420 to 5,360 s each on 4 vCPUs (AMD EPYC, Intel Xeon).", "r²SCAN relaxation in our DFT code, 128 runs (166 atoms): 146 to 1,028 s each on 16 vCPUs (AMD EPYC, Intel Xeon).", "HSE06 single point in our DFT code, 4 runs (166 atoms): 544 to 955 s each on 16 vCPUs (AMD EPYC, Intel Xeon)."]}